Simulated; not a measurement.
{"material": "amorphous Sn₀.₉Zr₀.₁O₂ on monolayer MoSe₂", "family": "amorphous insulators on monolayer channels", "design": {"channel": "MoSe2", "host": "Sn", "guest": "Zr", "share": 0.1, "nitrogen": 0}, "what": "band alignment of amorphous Sn₀.₉Zr₀.₁O₂ and monolayer MoSe₂, as the mean of 16 stacks", "method": "A stack is periodic, with one perfect trigonal prismatic sheet of 12 formula units between the two faces of a film of the insulator. The film was melted and quenched alone by the learned potential PET-MAD, with every mass set to 25 u, and four hydrogens on each face, which extra anions balance (two H₂O in an oxide). Restraints kept it within 21 Å, the anions apart, and each hydrogen on an anion near its face. That potential, with D3's dispersion, laid the sheet on the film and set the stack's height. Then r²SCAN+rVV10 relaxed its atoms for up to about eight steps at Γ, and r²SCAN at one other k-point lined up the sheet and the film's middle by the potentials at their atoms. The insulator's edges are medians over 6 cells of the glass alone, which PET-MAD quenched and r²SCAN relaxed. They are from PBE0 with 1/ε∞ of exact exchange, in one snapshot of PET-MAD's zero-point and 300 K vibrations. The sheet is cut from the 2H crystal, as r²SCAN+rVV10 relaxes that. Its edges are the free sheet's in HSE06, each moved as spin–orbit coupling moves r²SCAN's. The code is our DFT code, but for the crystal, the spin–orbit shifts and the glass's ε∞, which are VASP's. The optical permittivity is from r²SCAN in VASP.", "check_against_measurements": {"summary": "This method failed its check, against 20 barriers for holes by photoemission on MoS₂ and WS₂ of one or more layers. A change of insulator was 1.31 eV off (root mean square), where 0.5 was allowed and predicting no change gives 1.28. The values were 1.0 eV off, and the worst, one each of TiO₂ and ZnO, 2.5 eV. Three changes of channel on silica were 0.95 eV off, against 0.57. Six conduction edges by internal photoemission were from 0.4 eV too low to 1.4 eV too high. These figures are from before hydrogen was tethered to the anions in the melt. The channel's gap, which the barrier for electrons subtracts, is unchecked, as are the density, the permittivity and the bonds.", "properties": {}}, "caveats": ["The barriers rest on the dipoles of the film's faces, which the potential and the assumed amount of hydrogen set, and the standard errors leave that out. The potential feels no long-range field, and nothing keeps a film unpolarised. So a stack's barriers are for the film's middle, between faces whose own can differ by 2 eV. An insulator that is grown on a sheet may meet it quite differently, and its screening of the sheet's gap isn't included.", "A stack has a gap if r²SCAN gives it over 0.3 eV at its one k-point. The others are averaged in, and the mean is unsound if they are the majority.", "By our own rule, a cell is partly crystallised if its cations' strongest Bragg peak is over half a perfect crystal's. Glassy ones have 0.15 to 0.4 of it, and some lie between.", "The hybrid's gaps of these glasses can miss those of real films by about 2 eV either way. Silica's is 9.9 eV against a measured 8.9 (Afanas'ev and Stesmans, 2000).", "The quick quench leaves defects in some films, such as molecules of water, or silicon with under four anions."], "percent_of_stacks_with_a_gap": 62.5, "channel_gap_ev": 1.799, "values": {"electron_barrier_ev": -1.547, "hole_barrier_ev": 3.233, "insulator_gap_ev": 3.485, "density_g_cm3": 5.885, "optical_permittivity": 3.958}, "standard_errors_of_sampling": {"electron_barrier_ev": 0.08, "hole_barrier_ev": 0.084, "insulator_gap_ev": 0.045, "density_g_cm3": 0.05, "optical_permittivity": 0.045}, "standard_deviation_between_stacks_ev": 0.312, "with_the_glass_edges_from": {"r2scan": {"electron_barrier_ev": -2.054, "hole_barrier_ev": 2.103}, "hse06": {"electron_barrier_ev": -1.84, "hole_barrier_ev": 2.918}, "dielectric_dependent_pbe0_at_rest": {"electron_barrier_ev": -1.494, "hole_barrier_ev": 3.337}}, "partly_crystallised_but_counted_with_the_rest": {"stacks": "0 of 16", "cells_of_the_glass": "0 of 6"}, "estimate_for_four_sheets": {"how": "No such stack was calculated. Four free sheets' edges are placed by the potentials at their outermost sheet's atoms, in the monolayer's line-up. They are from a 6×6 k-mesh, which can widen the gap by about 0.1 eV.", "electron_barrier_ev": -1.508, "hole_barrier_ev": 3.454, "channel_gap_ev": 1.539}, "definitions": "The barrier for holes is the channel's valence edge less the insulator's, and that for electrons is the insulator's conduction edge less the channel's. By our own rule, the glass's valence edge passes over one filled level for every 20 anions, which in oxides usually puts it 0.2 to 0.7 eV under the highest, and with nitrogen can put it further. Its conduction edge passes over up to as many empty levels that are spread over fewer than ten atoms.", "run_times": ["r²SCAN and HSE06 on the channel in our DFT code, 2 runs (3 to 12 atoms): 10 to 58 s each on 16 vCPUs (AMD EPYC).", "melt, quench and vibrations of the glass with PET-MAD, 6 runs (111 atoms): 1,731 to 2,697 s each on 4 vCPUs (AMD EPYC).", "r²SCAN relaxation of the glass in our DFT code, 6 runs (111 atoms): 116 to 517 s each on 16 vCPUs (AMD EPYC, Intel Xeon).", "levels of the glass in our DFT code, once with HSE06 and twice with dielectric-dependent PBE0, 6 runs (111 atoms): 345 to 764 s each on 16 vCPUs (AMD EPYC, Intel Xeon).", "melt and quench of the film with PET-MAD, 16 runs (141 atoms): 1,997 to 3,163 s each on 4 vCPUs (AMD EPYC).", "relaxation of the sheet on the film with PET-MAD and D3, 16 runs (177 atoms): 268 to 805 s each on 4 vCPUs (AMD EPYC, Intel Xeon).", "r²SCAN+rVV10 relaxation of the stack in our DFT code, 16 runs (177 atoms): 80 to 367 s each on 16 vCPUs (AMD EPYC, Intel Xeon)."]}